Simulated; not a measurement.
{"formula": "Sc2Co3Si5", "space_group": "C2/c", "property": "magnetic moments under pressure", "method": {"name": "r²SCAN, from cells of slightly less and more volume with the shape and atoms relaxed, at 0 K", "program": "dft", "known_error": "In our tests of r²SCAN on three strongly magnetic metals, the net moment's fall with pressure was within 12% of the measured one in two of them, but three times too small in YFe₂, and in 29 crystals whose d ln m/d ln V was 1 or more, another meta-GGA found no magnetic order in half, and typically differed by a factor of two in the rest."}, "notes": ["The remaining notes are on the crystal's structure and ground state.", "r²SCAN can give a metal moments that are too large, or that the real one lacks, and can choose the wrong order."], "caution": "The crystal's structure or ground state is in some doubt; see the notes after the results.", "structure": {"cell": {"a": 10.364, "b": 11.142, "c": 5.316, "beta": 118}, "sites": [["Sc", "8f", 0.2314, 0.1402, 0.2346], ["Co", "4e", 0, 0.5025, 0.25], ["Co", "8f", 0.0962, 0.1401, 0.6285], ["Si", "4e", 0, 0.0146, 0.25], ["Si", "4e", 0, 0.2728, 0.25], ["Si", "4e", 0, 0.7094, 0.25], ["Si", "8f", 0.1696, 0.4042, 0.1698]], "relaxed_in": "r²SCAN", "starting_structure": "a calculated one from the Materials Project"}, "values": {"log_moment_slope_with_log_volume": 3.95, "hydrostatic_bulk_modulus_GPa": 160}, "ground_state": {"method": "r²SCAN", "program": "dft", "energy_above_hull_meV_per_atom": 0, "magnetic_order": "antiferromagnetic", "kind_of_order_is_decided_in_this_method": false}, "notes_on_the_results": {"notes": ["With 2% less and more volume (steps of 0.02 in ln V), and the shape and atoms relaxed, in the same magnetic order, the pressure changes by +3.34 and −3.05 GPa, which is a bulk modulus of 160 GPa. Each 1% of volume changes a by 0.29%, b by 0.29% and c by 0.40%, and the angles too.", "The integral of the spin density's size, which is 0.09 μB per atom, changes by −7.67% when squeezed and by +8.12% when stretched, so d ln m/d ln V is 3.95.", "The remaining notes are on the crystal's structure and ground state.", "The magnetic order is undecided, since the lowest states are too close to rank with confidence."]}, "run_times": {"this_property": ["r²SCAN relaxation in a fixed cell, 7 runs (40 atoms, 168 k-points, spin-polarised): from 3.4 min (2 steps) to 7.3 min (5 steps) on 16 vCPUs (AMD EPYC), summing to 37 min."]}}